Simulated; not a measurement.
{"formula": "CsRbTiO3", "space_group": "C2/c", "property": "Bader charges", "method": {"name": "r²SCAN, with Bader's analysis of the density", "program": "our DFT code", "known_error": "In our tests on over 100 crystals, our DFT code's and VASP's mean charges of an element differed by 0.01 e in the median, and by about 0.3 e at most, in perchlorates, where our DFT code's match a calculation with all the electrons."}, "notes": ["A Bader charge is not an oxidation state: in a salt it's usually smaller, and in an alloy it also counts how the atoms share the space.", "Our own script averages the atoms' charges, and gives any maximum of the density on a bond between two like atoms of a non-metal or metalloid to those atoms.", "The remaining notes are on the crystal's structure and ground state.", "In a wide-gap oxide of Ti, V, Nb, Ta, Mo or W, the gap in r²SCAN is typically 0 to 15% below the measured edge of absorption, by our tests."], "structure": {"cell": {"a": 6.567, "b": 12.661, "c": 5.633, "beta": 98.13}, "sites": [["Cs", "4e", 0, 0.2451, 0.25], ["Rb", "4e", 0, 0.588, 0.25], ["Ti", "4e", 0, 0.9557, 0.25], ["O", "4e", 0, 0.8154, 0.25], ["O", "8f", 0.1857, 0.023, 0.494]], "relaxed_in": "r²SCAN", "starting_structure": "a calculated one from the Alexandria database"}, "values": {"mean_charges_e": {"Cs": 0.84, "Rb": 0.83, "Ti": 2.23, "O": -1.3}, "mean_basin_volumes_Å3": {"Cs": 33.9, "Rb": 23.8, "Ti": 7.8, "O": 16.8}}, "ground_state": {"method": "r²SCAN", "program": "our DFT code", "energy_above_hull_meV_per_atom": 43, "magnetic_order": "none"}, "run_times": {"this_property": ["Our DFT code, r²SCAN single point with Bader charges (12 atoms, 160 k-points): 12 s on 4 vCPUs (AMD EPYC)."]}}